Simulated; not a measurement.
{"formula": "TiRuTe", "space_group": "F-43m", "property": "infrared spectrum", "method": {"name": "r²SCAN, from the harmonic vibrations at Γ and the Born charges", "program": "dft", "known_error": "In our tests of r²SCAN on 200 measured infrared and Raman lines of 41 crystals, half of the frequencies were within 1.6% and nine in ten within 7%, soft ones worst, but no intensity was compared with a measurement."}, "notes": ["By symmetry, the optical modes are 2T2, seen in both Raman and infrared spectra.", "Only a few kinds of bond are examined in naming a mode's motion, so it may also stretch others.", "The lines are at their harmonic, transverse frequencies. Stability away from Γ wasn't calculated. Intensities are areas, averaged over directions and for a mole of the formula as it's written. A relative one has the largest as 100. Only the main shares of the kinetic energy are given.", "The values leave out spin–orbit coupling."], "caution": "The crystal's structure or ground state is in some doubt; see the notes after the results.", "values": {"infrared_active_lines": 2, "strongest_line_cm-1": 232, "its_intensity_km_per_mol": 2109, "total_intensity_km_per_mol": 2188, "highest_polar_longitudinal_frequency_cm-1": 302, "lines": [{"frequency_cm-1": 207, "symmetry": "T2", "relative_intensity": 4, "raman_active": true, "kinetic_energy": "Te 51%, Ti 31%, Ru 18%", "motion": "stretches Ru–Te"}, {"frequency_cm-1": 232, "symmetry": "T2", "relative_intensity": 100, "raman_active": true, "kinetic_energy": "Ti 52%, Ru 46%"}]}, "structure": {"cell": {"a": 6.103}, "sites": [["Ti", "4a", 0, 0, 0], ["Ru", "4c", 0.25, 0.25, 0.25], ["Te", "4b", 0.5, 0.5, 0.5]], "relaxed_in": "r²SCAN", "starting_structure": "a calculated one from the Open Quantum Materials Database"}, "ground_state": {"method": "r²SCAN", "program": "dft", "energy_above_hull_meV_per_atom": 40, "magnetic_order": "none"}, "notes_on_the_results": {"notes": ["The Born charges, as means over directions and each element's atoms, are 3.61 for Ti, −6.46 for Ru and 2.85 for Te. A flat surface's strongest phonon polariton, at which the permittivity is −1, lies at 299 cm⁻¹.", "The remaining notes are on the crystal's structure and ground state.", "Without spin–orbit coupling, a narrow gap in r²SCAN of a compound of Sb, Te, Hg or Tl can be too wide as well as too narrow."]}, "run_times": {"this_property": ["r²SCAN DFPT Γ-point phonons, permittivity and Born charges with their ground state (3 atoms, 7×7×7 k-mesh, further k-points of its own for the field's response): 20 s on 4 vCPUs (Intel Xeon)."]}}